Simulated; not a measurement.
{"formula": "TaNi2", "space_group": "I4/mmm", "property": "optical response and colour of a metal", "method": {"name": "r²SCAN", "program": "dft", "known_error": "In our tests on 21 metals, its reflectance near 633 nm missed the measured one by 4 percentage points in the median, but by 19 to 28 in copper, TiN and AuAl₂, and in an earlier test by 38 in VN."}, "notes": ["The spectrum is that of independent particles, without local fields or spin–orbit coupling. The free electrons' damping isn't calculated, but taken as 0.1 eV. The transitions between bands are smeared by 0.1 eV, and their lifetimes, which would smooth peaks and dips, are left out.", "A reflectance is a flat surface's at normal incidence, and the colour is that of its mirror reflection in daylight. They and ε are means over polarisations. The film is free-standing and has that mean ε, and the sunlight is AM1.5G. The sphere is far smaller than the wavelength, and a value for a range is a mean over photon energy.", "The lowest plasmon is taken as the first energy at which ε₁ rises through zero with an ε₂ under 2, or under 5 if that zero is sharp. The strongest peak of energy loss can lie far higher. Over 8 eV ε₁ often grazes zero, so the plasmon can be many eV wide, and another zero could have counted. Its energy hasn't been tested against measurement."], "values": {"unscreened_plasma_energy_of_free_electrons_eV": 4.25, "least_unscreened_plasma_energy_over_polarisations_eV": 3.83, "polarisation_of_plasmon_and_onset": "across c", "lowest_plasmon_eV": 16.97, "interband_onset_eV": 0.36, "reflectance_percent": {"450 nm": 58, "550 nm": 51, "633 nm": 51, "650 nm": 50}, "permittivity_at_633_nm": {"ε1": 22, "ε2": 21}, "interband_ε2": {"0.5 eV": 4.6, "0.75 eV": 17, "1 eV": 11, "1.25 eV": 11, "1.5 eV": 14, "2 eV": 21, "3 eV": 37, "5 eV": 13}, "colour_CIELAB": {"L*": 77, "a*": 1, "b*": -6, "C*": 6}, "sunlight_absorbed_by_an_opaque_piece_percent": 49, "daylight_through_a_10_nm_film_percent": 16, "width_of_hyperbolic_range_eV": 0.0, "absorption_of_a_small_sphere_in_water_um2_per_um3": {"400 to 700 nm": 5.7, "700 to 1350 nm": 3.8}, "mean_interband_ε2_from_800_to_2500_nm": 12}, "structure": {"cell": {"a": 3.145, "c": 7.827}, "sites": [["Ta", "2a", 0, 0, 0], ["Ni", "4e", 0, 0, 0.3336]], "relaxed_in": "r²SCAN", "starting_structure": "a guess, made by putting other elements into a known structure and scaling its cell"}, "ground_state": {"method": "r²SCAN", "program": "dft", "energy_above_hull_meV_per_atom": 4, "magnetic_order": "none"}, "notes_on_the_results": {"notes": ["The free electrons' plasma energy is 4.25 eV (4.4 across c and 3.8 along c). The plasmon is given for light polarised across c, where the crystal conducts best. That polarisation's ε₁ first rises through zero at 0.96 eV, but with an ε₂ of 14 that is too damped to count as a plasmon. The lowest zero that is sharp, or has little loss, is the plasmon at 16.97 eV.", "Up to 8 eV, the mean ε₂ of the transitions between bands has local peaks of 16 at 0.8 eV and 37 at 3.0 eV. For light polarised across c, the ε₂ of the transitions between bands first reaches 1 at 0.36 eV. A clear window, in which it stays under 1 just above the plasmon, is looked for only where the plasmon lies under 5 eV.", "At 633 nm, depending on the polarisation, it reflects 49% across c and 54% along c, a contrast of 5 points.", "Between 0.5 and 5 eV, a small sphere of it in water absorbs with its most prominent peak at 0.98 eV, where its cross-section for each volume is 5.5 μm² per μm³ and ε is 1.3 + 13i for the polarisation that absorbs most. By 5 eV that cross-section has risen further, to 39. The sphere's plasmon needs ε₁ near −3.5 and a small ε₂.", "From 0.64 eV to 0.95 eV, ε₁ is negative for one polarisation and positive for another. But to count as hyperbolic it has to be larger in size than ε₂ in both, and no such range is 0.05 eV wide. Within that stretch it comes nearest at 0.84 eV, where ε is −6.1 + 21i across c and 14 + 13i along c.", "The remaining notes are on the crystal's structure and ground state.", "The crystal's relaxation began in space group Immm with 3 atoms in the primitive cell, and ended within 0.03 Å of the higher symmetry of space group I4/mmm."]}, "run_times": {"this_property": ["r²SCAN single point with independent-particle optics (3 atoms, 1,600 k-points, 800-point k-mesh for the optics, 54 bands, k·p interpolation between the k-points): 49 s on 4 vCPUs (Intel Xeon)."]}}